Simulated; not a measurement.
{"formula": "PdS", "space_group": "P4_2/m", "property": "point defect", "of": {"defect": "S vacancy"}, "method": {"name": "r²SCAN supercell at one k-point, searched from several starting structures in PBEsol, corrected for its size, and set against HSE06's band edges", "program": "VASP 6.6.1, with our DFT code for the band edges and the permittivity, and pydefect 0.10.1 for the correction", "known_error": "Seven anion vacancies' levels were 0.6 eV from measured ones on average; formation energies were 0.5 eV off for Schottky and Frenkel pairs, nearly all in halides, and a like calculation of neutral oxygen vacancies was 0.8 eV off."}, "caution": "Some of these results are doubtful; see the notes after them.", "structure": {"cell": {"a": 6.474, "c": 6.636}, "sites": [["Pd", "2c", 0, 0.5, 0], ["Pd", "2e", 0, 0, 0.25], ["Pd", "4j", 0.4681, 0.2573, 0], ["S", "8k", 0.193, 0.3079, 0.2287]], "relaxed_in": "r²SCAN", "starting_structure": "a measured one from the Crystallography Open Database"}, "values": {"host_band_gap_eV": 0.85, "stable_charges": [2, 1, 0], "further_charges_may_be_stable": true, "transition_levels": [{"charges": "+2/+1", "above_valence_band_eV": 0.6, "below_conduction_band_eV": 0.25}, {"charges": "+1/0", "above_valence_band_eV": 0.75, "below_conduction_band_eV": 0.1}], "formation_energy_with_fermi_level_at_valence_band_top_eV": {"+2": 0.6, "+1": 1.2, "0": 1.95}, "formation_energy_with_fermi_level_in_mid_gap_eV": 1.46, "growth_for_these_energies": {"favours_the_defect": "most", "chemical_potentials_from_elements_at_0_K_eV": {"S": -0.85}, "in_equilibrium_with": ["solid Pd₁₆S₇ from the Materials Project"]}, "opposite_growth": {"chemical_potentials_from_elements_at_0_K_eV": {"S": -0.1}, "in_equilibrium_with": ["solid PdS₂ from the Materials Project"], "adds_to_formation_energy_eV": 0.75}, "unpaired_electrons": {"+2": 0, "+1": 1, "0": 0}, "capture_of_a_carrier": {"charge_before": 1, "captures": "hole", "zero_phonon_line_eV": 0.6, "relaxation_energy_eV": 0.03, "mean_phonon_energy_meV": null, "huang_rhys_factor": null, "classical_barrier_to_nonradiative_capture_eV": null, "emission_peak_if_radiative_eV": 0.56, "emission_width_at_300_K_eV": 0.1}}, "ground_state": {"method": "r²SCAN", "program": "our DFT code", "energy_above_hull_meV_per_atom": 0, "magnetic_order": "none"}, "notes_on_the_results": {"notes": ["Charges from +2 to 0 were calculated, in a supercell of 64 atoms whose images lie 11.3 Å apart. There, at one mean-value k-point, away from Γ, VASP relaxed six defect structures with PBEsol, and then, with r²SCAN, the best at each charge that the defect held. A relaxation stops, often at its first step in the second functional, once it is predicted to gain under 4 meV more in the first or 8 meV in the second, and that gain is counted. One that runs out of steps may have up to 50 meV left. The size correction (after Kumagai and Oba) uses a static permittivity of 18 to 20 by axis, from our DFT code's perturbation theory with r²SCAN. That functional gives this crystal a direct gap of only 0.29 eV, so the permittivity is a rough one, from a coarse k-mesh that avoids the points of high symmetry.", "Aligned by the mean electrostatic potential, HSE06's valence-band top lies 0.56 eV below r²SCAN's, and its conduction-band bottom 0.14 eV above r²SCAN's, whose gap is 0.15 eV with the supercell's settings. Unless it is said below, a deep level stays put while those edges move, so its depth changes by that edge's shift.", "At a charge of +2, its 4 nearest Pd (at first 2.33 to 2.36 Å away) move by under 0.05 Å on average. At a charge of +1, with one unpaired electron and 31% of the atoms' spin on five Pd, its 4 nearest Pd (at first 2.33 to 2.36 Å away) move about 0.05 Å inwards. At a charge of 0, its 4 nearest Pd (at first 2.33 to 2.36 Å away) move about 0.05 Å inwards.", "At a charge of +1 the defect can capture a hole from the valence-band top, which frees 0.60 eV. The atoms then move, by 1.3 amu^½ Å in mass-weighted distance, and give 0.03 eV to phonons, so the emission peaks at 0.56 eV. They relax too little within the cell for the phonons' energy to be told from noise, but by a classical estimate the band is 0.10 eV wide at half its height at 300 K. As it came, that energy is 21 meV, for a Huang–Rhys factor of 1.6, which is only for information. The two states' parabolas cross 2.4 eV up, which is the classical barrier to capture without light. Any error in HSE06's gap passes into these energies. With so little relaxation the barrier can't be told from noise either. In our tests in GaN, this method's emission peaks were 0.15 to 0.9 eV too low.", "No run was made at a negative charge, since the search stops where PBEsol shows no level of the defect's own for more electrons, so such a state isn't ruled out.", "The charge +1 is stable by only 0.08 eV, which is within this method's error, so it may not be stable at all.", "The remaining notes are on the crystal's structure and ground state.", "In r²SCAN, a gap as narrow as this crystal's is often half the real one, or less."]}, "run_times": {"this_property": ["Our DFT code, r²SCAN single point (16 atoms, 36 k-points): 7 s on 4 vCPUs (Intel Xeon 6975P-C).", "Our DFT code, HSE06 single point with band energies (16 atoms, 54 k-points, bands at 4 k-points): 82 s on 16 vCPUs (AMD EPYC).", "Our DFT code, HSE06 single point (16 atoms, 54 k-points): 77 s on 16 vCPUs (Intel Xeon).", "Our DFT code, r²SCAN single point with band energies (16 atoms, 5×5×5 k-mesh, bands at 4 k-points): 16 s on 4 vCPUs (Intel Xeon Platinum 8488C).", "Our DFT code, r²SCAN DFPT permittivity and Born charges with their ground state (16 atoms, 32 k-points): 11 min on 4 vCPUs (Intel Xeon Platinum 8488C).", "Our DFT code, r²SCAN DFPT Γ-point phonons with their ground state (16 atoms, 32 k-points): 68 min on 4 vCPUs (Intel Xeon Platinum 8259CL).", "pydefect, finite-size charge corrections, 7 runs: 2 to 3 s each on 4 vCPUs (Intel Xeon), summing to 17 s.", "Its runs, timed or not, include those on the perfect crystal, and any on an element, but not those behind its hull of competing phases."]}}